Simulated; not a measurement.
{"molecule": "GeClBr2", "what": "The cross section and rate for the ionisation of dibromochlorogermyl radical by electrons, with its polarisability, in the gas", "formula": "Br2ClGe", "about": "Each species is calculated as one molecule in vacuum, in its lowest form found. Molecules are chosen to fill series, and some have never been made.", "series": ["The ions of MClBr2, in the gas", "The ions of GeBr2X, in the gas", "The ions of GeClX2, in the gas", "The ions of GeClₙBr2, in the gas", "The ions of GeCl₃₋ₙBrₙ, in the gas", "The ions of GeClBrₙ, in the gas"], "method": {"structure": "The lowest form found of the neutral, a doublet, from starts that the learned potential OrbMol-v2 proposed. It was relaxed in ωB97X-D3(BJ), in PySCF.", "cross_section": "The binary-encounter-Bethe (BEB) model of Kim and Rudd (Phys. Rev. A 50, 3954), a formula with no fitted constant, on the binding and kinetic energies of Hartree–Fock orbitals from PySCF 2.15.1. Those are in def2-TZVP. The level with the largest share (92%) of the orbital that ωB97X-D3(BJ)'s ion lacks is moved to ωB97M-V's vertical ionisation energy, as is any that lies above that, and the others keep Hartree–Fock's energies, which are often too deep. The rates depend strongly on those levels, so they're rougher than the peak. It's the total over all the ions that a collision gives, but leaves out excitation followed by autoionisation. Orbitals of like energies are listed together. Atoms beyond Ne have that basis uncontracted, and SBKJC core potentials, after Huo and Kim (Chem. Phys. Lett. 319, 576). Ionisation from those cores is left out.", "on_G₀W₀'s_levels": "The same sum, on ωB97X-D3(BJ)'s orbitals in that basis, with their binding energies from PySCF's G₀W₀ (density-fitted, by analytic continuation), and with no level moved. Each estimates a band of the photoelectron spectrum, without spin–orbit coupling, though beyond about 20 eV a real band often breaks up into satellites. Levels that DFT puts deeper than 40 eV only keep DFT's energies, and are marked so. A level's make-up is Löwdin's, in the free atoms' orbitals. Each spin has levels of its own, which only roughly stand for the ion's multiplets.", "dipole_and_polarisability": "ωB97M-V without its VV10 term, in PySCF, with all electrons in x2c-TZVPPall and diffuse functions. The polarisability is the electronic part alone, from the dipole in small static fields."}, "checks_against_measurements": ["On 13 measured peak cross sections of main-group molecules (etchants, CO2 and halides of Si, Ga, Ge and Sn), BEB on Hartree–Fock's levels is off by a mean of 1.54 Å² (20.6%), and it misses the limits that were set beforehand (20% in values, 50% in their differences, and 85% of those with the right sign). Its mean signed error is -9.8%, and its largest is 3.71 Å². Its differences between related molecules are 38% off, and 10 of the 11 that are clearly not zero have the right sign. On those 13, BEB on G₀W₀'s levels is off by 22.7%, and misses the limits too. On 7 more (alcohols, oxides of nitrogen and C2H2), which are too few to judge, the two are off by 12.5% and 20.6%, or 16.1% and 19.5% with a rough value for SiMe4.", "The rates, and the cross sections away from the peak, aren't checked.", "On 240 measured photoelectron bands up to 20 eV, of 50 small closed-shell molecules with no metal (matched in order), G₀W₀ is off by a mean of 0.24 eV (1.6%) and at most 1.0 eV, which passes the limit of 3% that was set beforehand. On 58 measured first bands of closed shells, many with heavy atoms, G₀W₀ is off by a mean of 0.15 eV (1.3%) and at most 0.5 eV, which passes the limit of 3% that was set beforehand. Radicals' aren't checked.", "On 16 measured polarisabilities (of hydrides, halides, three metallocenes and OsO4), ωB97M-V is off by a mean of 0.31 Å³ (3.6%), which passes the limit of 6% that was set beforehand, as do its trends. It had no case like this one, so this counts as unchecked."], "vertical_ionisation_energy_eV": {"ωB97M-V": 9.27, "PBE0-D3(BJ)": 9.23, "r²SCAN-D4": 9.23, "B2GP-PLYP-D3(BJ)": 9.17, "CCSD(T)": 9.18}, "Hartree–Fock_orbitals_[binding_eV,kinetic_eV,electrons]": [[10.1, 18.9, 1, "moved to the ionisation energy"], [11.7, 18.8, 3], [12.0, 19.1, 3], [12.3, 17.6, 1], [12.5, 21.1, 1], [12.7, 18.2, 1], [13.0, 21.5, 1], [13.5, 20.2, 1], [14.2, 18.5, 3], [14.6, 17.7, 1], [14.9, 19.8, 1], [18.4, 14.8, 1], [19.7, 13.8, 1], [28.5, 13.2, 3], [29.1, 13.0, 1], [30.3, 13.1, 2]], "BEB_cross_section_Å²": {"10 eV": 0.0771, "12 eV": 0.35, "15 eV": 2.27, "20 eV": 5.89, "30 eV": 10.3, "50 eV": 13.3, "70 eV": 13.6, "100 eV": 12.8, "200 eV": 9.61, "500 eV": 5.38, "1000 eV": 3.2}, "its_peak": {"eV": 64, "Å²": 13.7}, "BEB_rate_coefficient_for_Maxwellian_electrons_m³_per_s": {"kT = 2 eV": {"value": 3.4e-16, "with_the_methods'_highest_and_lowest_ionisation_energies": [3.4e-16, 3.5e-16]}, "kT = 3 eV": {"value": 3e-15, "with_the_methods'_highest_and_lowest_ionisation_energies": [3e-15, 3e-15]}, "kT = 5 eV": {"value": 2e-14, "with_the_methods'_highest_and_lowest_ionisation_energies": [2e-14, 2e-14]}, "kT = 10 eV": {"value": 1e-13, "with_the_methods'_highest_and_lowest_ionisation_energies": [1e-13, 1e-13]}}, "on_G₀W₀'s_levels": {"G₀W₀_levels_[binding_eV,kinetic_eV,electrons,make-up]": [[9.4, 19.5, 1, "39% Br 4p, 25% Ge 4p"], [11.1, 19.2, 3, "95% Br 4p"], [11.4, 19.6, 3, "81% Br 4p"], [11.6, 18.4, 1, "77% Br 4p, 20% Cl 3p"], [11.9, 18.6, 1, "72% Br 4p, 25% Cl 3p"], [11.9, 21.6, 1, "58% Cl 3p, 38% Br 4p"], [12.2, 21.5, 1, "63% Cl 3p, 36% Br 4p"], [12.7, 18.9, 1, "62% Cl 3p, 23% Br 4p"], [13.0, 17.9, 1, "52% Cl 3p, 24% Br 4p"], [13.4, 17.6, 1, "47% Br 4p, 29% Cl 3p"], [13.6, 19.1, 1, "43% Cl 3p, 33% Br 4p"], [13.7, 17.4, 1, "58% Br 4p"], [14.0, 19.8, 1, "49% Cl 3p, 29% Br 4p"], [17.3, 14.6, 1, "37% Ge 4s, 26% Br 4p"], [17.8, 14.0, 1, "43% Ge 4s, 23% Br 4p"], [24.4, 13.6, 3, "80% Br 4s"], [24.8, 13.8, 1, "61% Br 4s, 26% Cl 3s"], [25.7, 12.5, 2, "58% Cl 3s, 20% Br 4s"]], "BEB_cross_section_Å²": {"10 eV": 0.0578, "12 eV": 0.59, "15 eV": 3.09, "20 eV": 7.06, "30 eV": 11.9, "50 eV": 15.0, "70 eV": 15.2, "100 eV": 14.1, "200 eV": 10.5, "500 eV": 5.84, "1000 eV": 3.46}, "its_peak": {"eV": 61, "Å²": 15.3}, "BEB_rate_coefficient_for_Maxwellian_electrons_m³_per_s": {"kT = 2 eV": 4.4e-16, "kT = 3 eV": 3.8e-15, "kT = 5 eV": 2.5e-14, "kT = 10 eV": 1.2e-13}, "agreement": "Its first level, at 9.42 eV, is 1% above ωB97M-V's vertical ionisation energy without its spin–orbit shift. Its peak is 12% above that on Hartree–Fock's levels, and its rate at kT = 3 eV is 27% above theirs."}, "in_ωB97M-V": {"dipole_moment_D": 1.08, "mean_polarisability_Å³": 13.7}, "atoms_in_ωB97X-D3(BJ)_Å": "Ge 0.000 0.000 0.000; Cl -1.368 1.100 1.227; Br 0.047 0.970 -2.076; Br 2.080 0.134 0.952", "run_times": ["ωB97X-D3(BJ) relaxations of a neutral species, with its vibrations, and its single points in four functionals and with spin–orbit coupling, and its ions at that structure, its Hartree–Fock orbitals and its dipole in small fields, in PySCF (4 atoms): 1,048 s on 4 vCPUs (AMD EPYC).", "ωB97X-D3(BJ) single points of a neutral and its cation, with the neutral's Hartree–Fock orbitals and G0W0 levels, in PySCF (4 atoms): 118 s on 4 vCPUs (Intel Xeon)."]}